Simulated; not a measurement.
{"formula": "Rb3Li2AuF9", "space_group": "P-3m1", "property": "relaxed structure and formation energy", "method": {"name": "r²SCAN", "program": "our DFT code", "known_error": "On oxides and halides in our tests, it missed measured formation enthalpies by 0.07 eV per atom and volumes by 1% on average. Its competing phases and elements may have used any of our builds. Put on one zero, their energies agreed within 0.13 meV per atom in nine of ten, but about one magnetic run in fifty ended in another state."}, "notes": ["A learned potential took the relaxation's first steps, and DFT finished it. No distortion of lower symmetry was looked for, except any that an order of spins or orbitals brings, so the crystal may be unstable against one.", "The values with spin–orbit coupling rest on a further run, with no atom moved and the spins started along c. All the others leave it out. In our tests on six compounds, our DFT code and VASP differed by 0.01 eV per atom on average in the coupling's effect on the formation energy.", "The hull is built from a list of measured and predicted phases of these elements, in the same method. Most of those were relaxed by a learned potential and then loosely by DFT, which in a few left the potential's cell as it was.", "In our tests the cohesive energies of 22 transition metals missed by 0.4 eV per atom on average, and a compound carries its elements' errors in proportion.", "A label such as Rb1 counts that element's sites, in the structure's order.", "The formation energy is relative to bcc Rb, bcc Li, fcc Au and F₂ molecules.", "Our list of phases has no other structure of this formula, so none was compared.", "Its gap is called direct or indirect in the zone of the magnetic cell, which is twice as large as the crystal's primitive cell and folds its bands.", "r²SCAN can choose the wrong magnetic order, or give one to a crystal that really has none."], "caution": "Some of these results are doubtful; see the notes after them.", "structure": {"cell": {"a": 5.91, "c": 7.518}, "sites": [["Rb", "1a", 0, 0, 0], ["Rb", "2d", "1/3", "2/3", 0.3097], ["Li", "2d", "1/3", "2/3", 0.907], ["Au", "1b", 0, 0, 0.5], ["F", "3e", 0.5, 0, 0], ["F", "6i", 0.1606, 0.8394, 0.6537]], "relaxed_in": "r²SCAN", "before_relaxation": {"source": "a calculated one from the Alexandria database", "space_group": "P-3m1", "cell": {"a": 6.043, "c": 7.744}, "sites": [["Rb", "1a", 0, 0, 0], ["Rb", "2d", "1/3", "2/3", 0.3095], ["Li", "2d", "1/3", "2/3", 0.9117], ["Au", "1b", 0, 0, 0.5], ["F", "3e", 0.5, 0, 0], ["F", "6i", 0.16, 0.84, 0.6521]]}}, "values": {"formation_energy_eV_per_atom": -2.44, "energy_above_hull_meV_per_atom": 30, "cohesive_energy_eV_per_atom": 3.56, "band_gap_eV": 0.67, "gap_is_direct": false, "least_direct_gap_eV": 0.69, "density_g_per_cm3": 4.66, "volume_Å3_per_atom": 15.16, "magnetic_order": "antiferromagnetic", "kind_of_order_is_decided_in_this_method": true, "net_moment_μB_per_formula_unit": 0.0, "formation_energy_with_spin_orbit_eV_per_atom": -2.452, "band_gap_with_spin_orbit_eV": 0.66, "dimensions_of_bonding": 3, "is_polar": false, "nearest_neighbours_Å": {"Li–F": 1.84, "Au–F": 2.01, "Rb–F": 2.89}, "neighbours": {"Rb1": "12 F (6 at 2.95 and 6 at 3.08 Å) [RbF₁₂ cuboctahedron]", "Rb2": "12 F (3 at 2.89, 6 at 2.97 and 3 at 3.13 Å) and 1 Li at 3.03 Å [RbF₁₂ cuboctahedron]", "Li": "6 F (3 at 1.84 and 3 at 2.60 Å) [LiF₆ octahedron, uneven bonds, angles 72 to 107°]", "Au": "6 F at 2.01 Å [AuF₆ octahedron]", "F1": "2 Li at 1.84 Å (180° apart) and 4 Rb (2 at 2.89 and 2 at 2.95 Å)", "F2": "1 Au at 2.01 Å, 1 Li at 2.60 Å and 4 Rb (2 at 2.97, 1 at 3.08 and 1 at 3.13 Å)"}, "shortest_distances_of_other_pairs_Å": {"Li–Li": 3.69, "Rb–Au": 3.7}, "lowest_mixture_of_other_formulas": [{"formula": "Rb2AuF6", "space_group": "C2/m", "share_of_atoms": 0.6, "formation_energy_eV_per_atom": -2.069, "structure_is_from": "Alexandria"}, {"formula": "LiF", "space_group": "Fm-3m", "share_of_atoms": 0.267, "formation_energy_eV_per_atom": -3.171, "structure_is_from": "the Materials Project"}, {"formula": "RbF", "space_group": "Fm-3m", "share_of_atoms": 0.133, "formation_energy_eV_per_atom": -2.87, "structure_is_from": "the Materials Project"}], "energy_above_that_mixture_meV_per_atom": 30}, "notes_on_the_results": {"notes": ["Through its 6 F, Li shares corners with 3 Li (Li–F–Li 180°) and 3 Au. Through its 6 F, Au shares corners with 6 Li. That count leaves out Rb.", "A distortion to a lower symmetry strains the crystal by up to 0.4% and shifts atoms by up to 0.09 Å, which is averaged out in the structure that is given. Before that averaging, Au has 6 F (2 at 1.92 and 4 at 2.06 Å).", "Without a U, the gap in r²SCAN of a compound with moments on an open d shell can be several times too narrow."]}, "run_times": {"relaxation_and_ground_state": ["The learned potential PET-MAD, first guess at the structure, which DFT may not use (15 atoms): 13 s on 4 vCPUs (Intel Xeon).", "Our DFT code, r²SCAN single point, 12 runs (15 atoms): from 16 s (48 k-points, spin-polarised) to 34 s (72 k-points, spin-polarised, light settings) on 4 vCPUs (Intel Xeon), summing to 4.8 min.", "Our DFT code, r²SCAN single point, 14 runs (spin-polarised): from 8 s (30 atoms, 50 k-points, light settings) to 54 s (60 atoms, 48 k-points, light settings) on 16 vCPUs (Intel Xeon), summing to 5.1 min.", "Our DFT code, r²SCAN relaxation, 2 runs (15 atoms, spin-polarised): 16 s (240 k-points, 5 steps) and 45 s (160 k-points, 12 steps) on 16 vCPUs (Intel Xeon).", "Our DFT code, r²SCAN single point with band energies, 4 runs (30 atoms, spin-polarised): from 32 s (36 k-points, bands at 14 k-points) to 1.7 min (96 k-points, bands at 179 k-points) on 16 vCPUs (Intel Xeon), summing to 4.5 min.", "Our DFT code, r²SCAN+SOC single point with band energies (30 atoms, 36 k-points, bands at 14 k-points): 68 s on 16 vCPUs (Intel Xeon).", "Together these used 3.5 vCPU-hours."]}}